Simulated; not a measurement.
{"formula": "C4H6Cl4N2Te", "space_group": "P-1", "property": "spin–orbit splittings at the band edges", "method": {"name": "r²SCAN with spin–orbit coupling", "program": "dft", "known_error": "In our tests on 11 semiconductors with no atom heavier than tellurium, r²SCAN's split-off energies were typically 5% under the measured ones (in Carrier and Wei, arXiv:cond-mat/0403409), while its gaps are usually too narrow, and its spin splittings have had only one test against measurement (Sakano et al., arXiv:1205.3005)."}, "notes": ["The bands, and so the gap, were made self-consistent with spin–orbit coupling, with no atom moved.", "The crystal has an inversion, which with time reversal keeps every level twofold, so no band's spins are split.", "Coordinates of k are in the reciprocal axes of the conventional cell.", "The remaining notes are on the crystal's structure and ground state.", "In a crystal of molecules, the gap in r²SCAN+rVV10 was typically 35 to 45% narrower than by G₀W₀ in our tests.", "With spin–orbit coupling a gap in r²SCAN+rVV10 is usually too narrow, so it needn't be nearer the real one than the gap without."], "structure": {"cell": {"a": 5.844, "b": 7.284, "c": 12.419, "alpha": 89.24, "beta": 89.24, "gamma": 84.47}, "sites": [["C", "2i", 0.0086, 0.1043, 0.1174], ["C", "2i", 0.0358, 0.7612, 0.4944], ["C", "2i", 0.148, 0.2366, 0.4273], ["C", "2i", 0.1915, 0.7716, 0.9061], ["H", "2i", 0.098, 0.1702, 0.3541], ["H", "2i", 0.1586, 0.6873, 0.977], ["H", "2i", 0.185, 0.3772, 0.4075], ["H", "2i", 0.2335, 0.6822, 0.8375], ["H", "2i", 0.3019, 0.1602, 0.4599], ["H", "2i", 0.3364, 0.851, 0.9216], ["N", "2i", 0.171, 0.0056, 0.1343], ["N", "2i", 0.1851, 0.7589, 0.4326], ["Te", "2i", 0.4246, 0.7546, 0.2488], ["Cl", "2i", 0.2191, 0.5006, 0.1745], ["Cl", "2i", 0.3372, 0.2612, 0.9053], ["Cl", "2i", 0.3415, 0.4703, 0.654], ["Cl", "2i", 0.3499, -0.0008, 0.6774]], "relaxed_in": "r²SCAN+rVV10", "starting_structure": "a measured one from the Crystallography Open Database"}, "values": {"r²SCAN_gap_without_the_coupling_eV": 3.54, "r²SCAN_gap_with_the_coupling_eV": 3.39, "valence_top_at": "zone-boundary point k = (0, 0.5, 0)", "conduction_bottom_at": "Γ", "valence_spin_splitting_meV": 0, "valence_spin_splitting_coefficient_α_eV_Å": 0, "conduction_spin_splitting_meV": 0, "conduction_spin_splitting_coefficient_α_eV_Å": 0}, "ground_state": {"method": "r²SCAN+rVV10", "program": "dft", "energy_above_hull_meV_per_atom": 273, "magnetic_order": "none"}, "notes_on_the_results": {"notes": ["Without the coupling, neither edge is a threefold level that lies clear of the other bands, so no split-off energy is given.", "The remaining notes are on the crystal's structure and ground state.", "Its volume ends 5% smaller than in the measured structure from which it began. The calculation leaves out thermal and zero-point expansion."]}, "run_times": {"this_property": ["r²SCAN single point, 2 runs (34 atoms): 9 s (80 k-points) and 13 s (24 k-points) on 16 vCPUs.", "r²SCAN single point with band energies, 2 runs (34 atoms, 24 k-points): 7 s (bands at 14 k-points) and 25 s (bands at 81 k-points) on 16 vCPUs.", "r²SCAN+SOC single point with band energies (34 atoms, 24 k-points, with a search for the band edges over many further k-points): 16 s on 16 vCPUs (AMD EPYC).", "Together these used 19 vCPU-minutes."]}}